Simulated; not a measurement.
{"material": "amorphous Al₀.₉Hf₀.₁O₁.₅₅ on 4H-SiC", "family": "amorphous insulators on GaN and silicon carbide", "design": {"channel": "4H-SiC", "host": "Al", "guest": "Hf", "share": 0.1, "nitrogen": 0}, "what": "one periodic stack of amorphous Al₀.₉Hf₀.₁O₁.₅₅ and 4H-SiC(0001), with two interfaces", "formula": "Al40Hf4C120H24O80Si120", "method": "Quenched from the melt with the learned potential PET-MAD, and partly relaxed in r²SCAN with the channel's inner planes held. The barriers use this stack's line-up, HSE06 edges for the channel, and dielectric-dependent PBE0 edges for the vibrating glass. The channel is two mirrored halves, whose backs are capped with hydrogen and face each other across a gap.", "check_against_measurements": {"summary": "Barriers for holes were compared with 18 photoemission values from three groups, mostly of simple oxides on GaN. A change of insulator within one group's values was 0.63 eV off, against 1.03 eV for predicting no change, but among the metal oxides alone it was hardly better than predicting no change. Barriers for electrons failed the same check (1.6 eV off, no better than no change), and oxynitrides, the interface's own dipole and the other properties are unchecked.", "properties": {"barrier for holes": {"bar": "missed, with an error in a change of 0.63 eV, where 0.5 was allowed and predicting no change gives 1.03", "least_change_taken_as_resolved": "0.65 eV"}}, "failed": {"barrier for electrons": "an error in a change of 1.63 eV, against a bar of 0.50 and 1.60 for predicting no change"}}, "caveats": ["The hybrid's gaps of these glasses can miss those of real films by about 2 eV either way. Silica's is 9.9 eV against a measured 8.9 (Afanas'ev and Stesmans, 2000), and MgO's barriers on GaN are 2.3 eV for holes and 0.1 for electrons, against a measured 1.2 and 2.8 (Supardan and colleagues, 2019)."], "caution": "Some of these results are doubtful; see the notes after them.", "against_photoemission": "This very pair wasn't compared. In the check's Al₂O₃ on 4H-SiC, the insulator's conduction edge over the channel's valence edge is 0.82 eV below one group's measured value, and the barrier for holes is 0.71 eV above one group's measured value. This design may miss by another amount.", "quench_ps": 13.8, "barriers_ev": {"electrons": 0.426, "holes": 3.543}, "r2scan_gap_at_one_k_point_ev": 2.804, "largest_force_left_ev_angstrom": 0.082, "structure_from_learned_potential": {"lattice_angstrom": [[9.228, 5.328, 0.0], [-9.228, 5.328, 0.0], [0.0, 0.0, 44.79]], "sites_fractional": [["Si", 0.9994, 0.5013, 0.6124], ["Si", 0.1689, 0.8405, 0.6115], ["Si", 0.0009, 0.9992, 0.6102], ["Si", 0.1631, 0.3345, 0.61], ["Si", 0.3247, 0.6622, 0.6151], ["Si", 0.3324, 0.1722, 0.6119], ["Si", 0.5006, 0.5052, 0.6128], ["Si", 0.6644, 0.8317, 0.6118], ["Si", 0.5007, 0.0048, 0.6142], ["Si", 0.6737, 0.3372, 0.6129], ["Si", 0.8371, 0.6671, 0.6123], ["Si", 0.8321, 0.1689, 0.611], ["C", 0.1653, 0.669, 0.5987], ["C", 0.3372, 0.0069, 0.598], ["C", 0.1651, 0.1678, 0.5969], ["C", 0.3329, 0.5016, 0.598], ["C", 0.4963, 0.8323, 0.6005], ["C", 0.5032, 0.3378, 0.5997], ["C", 0.6685, 0.6684, 0.5984], ["C", 0.8316, 0.0004, 0.5984], ["C", 0.6666, 0.1676, 0.5979], ["C", 0.8356, 0.5023, 0.5975], ["C", 0.9995, 0.834, 0.5969], ["C", 0.9972, 0.3345, 0.5972], ["Si", 0.1664, 0.6669, 0.5563], ["Si", 0.3345, 0.0015, 0.556], ["Si", 0.1666, 0.1666, 0.5552], ["Si", 0.3336, 0.5008, 0.556], ["Si", 0.4985, 0.8327, 0.5568], ["Si", 0.5007, 0.3341, 0.5564], ["Si", 0.6668, 0.6668, 0.5559], ["Si", 0.8327, 0.9999, 0.5556], ["Si", 0.6663, 0.1668, 0.5559], ["Si", 0.834, 0.5005, 0.5557], ["Si", 0.9998, 0.833, 0.5553], ["Si", 0.9991, 0.3337, 0.5553], ["C", 0.1667, 0.5, 0.5417], ["C", 0.3333, 0.8333, 0.5417], ["C", 0.1667, 1.0, 0.5417], ["C", 0.3333, 0.3333, 0.5417], ["C", 0.5, 0.6667, 0.5417], ["C", 0.5, 0.1667, 0.5417], ["C", 0.6667, 0.5, 0.5417], ["C", 0.8333, 0.8333, 0.5417], ["C", 0.6667, 1.0, 0.5417], ["C", 0.8333, 0.3333, 0.5417], ["C", 0.0, 0.6667, 0.5417], ["C", 0.0, 0.1667, 0.5417], ["Si", 0.1667, 0.5, 0.4994], ["Si", 0.3333, 0.8333, 0.4994], ["Si", 0.1667, 1.0, 0.4994], ["Si", 0.3333, 0.3333, 0.4994], ["Si", 0.5, 0.6667, 0.4994], ["Si", 0.5, 0.1667, 0.4994], ["Si", 0.6667, 0.5, 0.4994], ["Si", 0.8333, 0.8333, 0.4994], ["Si", 0.6667, 1.0, 0.4994], ["Si", 0.8333, 0.3333, 0.4994], ["Si", 0.0, 0.6667, 0.4994], ["Si", 0.0, 0.1667, 0.4994], ["C", 0.1667, 0.6667, 0.4853], ["C", 0.3333, 0.0, 0.4853], ["C", 0.1667, 0.1667, 0.4853], ["C", 0.3333, 0.5, 0.4853], ["C", 0.5, 0.8333, 0.4853], ["C", 0.5, 0.3333, 0.4853], ["C", 0.6667, 0.6667, 0.4853], ["C", 0.8333, 0.0, 0.4853], ["C", 0.6667, 0.1667, 0.4853], ["C", 0.8333, 0.5, 0.4853], ["C", 0.0, 0.8333, 0.4853], ["C", 0.0, 0.3333, 0.4853], ["Si", 0.1667, 0.6667, 0.4432], ["Si", 0.3333, 0.0, 0.4432], ["Si", 0.1667, 0.1667, 0.4432], ["Si", 0.3333, 0.5, 0.4432], ["Si", 0.5, 0.8333, 0.4432], ["Si", 0.5, 0.3333, 0.4432], ["Si", 0.6667, 0.6667, 0.4432], ["Si", 0.8333, 0.0, 0.4432], ["Si", 0.6667, 0.1667, 0.4432], ["Si", 0.8333, 0.5, 0.4432], ["Si", 0.0, 0.8333, 0.4432], ["Si", 0.0, 0.3333, 0.4432], ["C", 1.0, 0.5, 0.4293], ["C", 0.1667, 0.8333, 0.4293], ["C", 0.0, 0.0, 0.4293], ["C", 0.1667, 0.3333, 0.4293], ["C", 0.3333, 0.6667, 0.4293], ["C", 0.3333, 0.1667, 0.4293], ["C", 0.5, 0.5, 0.4293], ["C", 0.6667, 0.8333, 0.4293], ["C", 0.5, 1.0, 0.4293], ["C", 0.6667, 0.3333, 0.4293], ["C", 0.8333, 0.6667, 0.4293], ["C", 0.8333, 0.1667, 0.4293], ["Si", 1.0, 0.5, 0.387], ["Si", 0.1667, 0.8333, 0.387], ["Si", 0.0, 0.0, 0.387], ["Si", 0.1667, 0.3333, 0.387], ["Si", 0.3333, 0.6667, 0.387], ["Si", 0.3333, 0.1667, 0.387], ["Si", 0.5, 0.5, 0.387], ["Si", 0.6667, 0.8333, 0.387], ["Si", 0.5, 1.0, 0.387], ["Si", 0.6667, 0.3333, 0.387], ["Si", 0.8333, 0.6667, 0.387], ["Si", 0.8333, 0.1667, 0.387], ["C", 0.1667, 0.6667, 0.3729], ["C", 0.3333, 0.0, 0.3729], ["C", 0.1667, 0.1667, 0.3729], ["C", 0.3333, 0.5, 0.3729], ["C", 0.5, 0.8333, 0.3729], ["C", 0.5, 0.3333, 0.3729], ["C", 0.6667, 0.6667, 0.3729], ["C", 0.8333, 0.0, 0.3729], ["C", 0.6667, 0.1667, 0.3729], ["C", 0.8333, 0.5, 0.3729], ["C", 0.0, 0.8333, 0.3729], ["C", 0.0, 0.3333, 0.3729], ["H", 0.1667, 0.6667, 0.349], ["H", 0.3333, 0.0, 0.349], ["H", 0.1667, 0.1667, 0.349], ["H", 0.3333, 0.5, 0.349], ["H", 0.5, 0.8333, 0.349], ["H", 0.5, 0.3333, 0.349], ["H", 0.6667, 0.6667, 0.349], ["H", 0.8333, 0.0, 0.349], ["H", 0.6667, 0.1667, 0.349], ["H", 0.8333, 0.5, 0.349], ["H", 0.0, 0.8333, 0.349], ["H", 0.0, 0.3333, 0.349], ["Si", 0.0056, 0.5055, 0.0], ["Si", 0.1673, 0.8356, 0.0005], ["Si", 0.0033, 0.007, 0.9997], ["Si", 0.1743, 0.3456, 0.002], ["Si", 0.3341, 0.674, 1.0], ["Si", 0.3325, 0.1706, 0.9993], ["Si", 0.5032, 0.5046, 0.9994], ["Si", 0.6697, 0.8336, 0.9994], ["Si", 0.4985, 0.0044, 0.999], ["Si", 0.6693, 0.3355, 0.9985], ["Si", 0.837, 0.6718, 0.0006], ["Si", 0.8321, 0.1662, 0.9995], ["C", 0.1683, 0.6703, 0.0151], ["C", 0.3325, 0.0044, 0.0139], ["C", 0.1684, 0.1731, 0.0138], ["C", 0.3393, 0.5097, 0.0146], ["C", 0.5035, 0.8381, 0.0129], ["C", 0.501, 0.3357, 0.0128], ["C", 0.6694, 0.6686, 0.0143], ["C", 0.8347, 0.0008, 0.0137], ["C", 0.6668, 0.1688, 0.0136], ["C", 0.8366, 0.5035, 0.0131], ["C", 0.0026, 0.8397, 0.014], ["C", 0.0011, 0.3364, 0.0135], ["Si", 0.1669, 0.6671, 0.0566], ["Si", 0.3333, 0.0011, 0.056], ["Si", 0.1668, 0.1673, 0.0563], ["Si", 0.3347, 0.5022, 0.0565], ["Si", 0.5007, 0.8342, 0.0557], ["Si", 0.5002, 0.3334, 0.0556], ["Si", 0.667, 0.6669, 0.0562], ["Si", 0.8333, 0.9997, 0.056], ["Si", 0.6663, 0.1668, 0.0557], ["Si", 0.8338, 0.5004, 0.0558], ["Si", 0.0004, 0.8347, 0.0562], ["Si", 0.9998, 0.3339, 0.0561], ["C", 0.1667, 0.5, 0.0701], ["C", 0.3333, 0.8333, 0.0701], ["C", 0.1667, 1.0, 0.0701], ["C", 0.3333, 0.3333, 0.0701], ["C", 0.5, 0.6667, 0.0701], ["C", 0.5, 0.1667, 0.0701], ["C", 0.6667, 0.5, 0.0701], ["C", 0.8333, 0.8333, 0.0701], ["C", 0.6667, 1.0, 0.0701], ["C", 0.8333, 0.3333, 0.0701], ["C", 0.0, 0.6667, 0.0701], ["C", 0.0, 0.1667, 0.0701], ["Si", 0.1667, 0.5, 0.1124], ["Si", 0.3333, 0.8333, 0.1124], ["Si", 0.1667, 1.0, 0.1124], ["Si", 0.3333, 0.3333, 0.1124], ["Si", 0.5, 0.6667, 0.1124], ["Si", 0.5, 0.1667, 0.1124], ["Si", 0.6667, 0.5, 0.1124], ["Si", 0.8333, 0.8333, 0.1124], ["Si", 0.6667, 1.0, 0.1124], ["Si", 0.8333, 0.3333, 0.1124], ["Si", 0.0, 0.6667, 0.1124], ["Si", 0.0, 0.1667, 0.1124], ["C", 0.1667, 0.6667, 0.1265], ["C", 0.3333, 0.0, 0.1265], ["C", 0.1667, 0.1667, 0.1265], ["C", 0.3333, 0.5, 0.1265], ["C", 0.5, 0.8333, 0.1265], ["C", 0.5, 0.3333, 0.1265], ["C", 0.6667, 0.6667, 0.1265], ["C", 0.8333, 0.0, 0.1265], ["C", 0.6667, 0.1667, 0.1265], ["C", 0.8333, 0.5, 0.1265], ["C", 0.0, 0.8333, 0.1265], ["C", 0.0, 0.3333, 0.1265], ["Si", 0.1667, 0.6667, 0.1687], ["Si", 0.3333, 0.0, 0.1687], ["Si", 0.1667, 0.1667, 0.1687], ["Si", 0.3333, 0.5, 0.1687], ["Si", 0.5, 0.8333, 0.1687], ["Si", 0.5, 0.3333, 0.1687], ["Si", 0.6667, 0.6667, 0.1687], ["Si", 0.8333, 0.0, 0.1687], ["Si", 0.6667, 0.1667, 0.1687], ["Si", 0.8333, 0.5, 0.1687], ["Si", 0.0, 0.8333, 0.1687], ["Si", 0.0, 0.3333, 0.1687], ["C", 1.0, 0.5, 0.1826], ["C", 0.1667, 0.8333, 0.1826], ["C", 0.0, 0.0, 0.1826], ["C", 0.1667, 0.3333, 0.1826], ["C", 0.3333, 0.6667, 0.1826], ["C", 0.3333, 0.1667, 0.1826], ["C", 0.5, 0.5, 0.1826], ["C", 0.6667, 0.8333, 0.1826], ["C", 0.5, 1.0, 0.1826], ["C", 0.6667, 0.3333, 0.1826], ["C", 0.8333, 0.6667, 0.1826], ["C", 0.8333, 0.1667, 0.1826], ["Si", 1.0, 0.5, 0.2249], ["Si", 0.1667, 0.8333, 0.2249], ["Si", 0.0, 0.0, 0.2249], ["Si", 0.1667, 0.3333, 0.2249], ["Si", 0.3333, 0.6667, 0.2249], ["Si", 0.3333, 0.1667, 0.2249], ["Si", 0.5, 0.5, 0.2249], ["Si", 0.6667, 0.8333, 0.2249], ["Si", 0.5, 1.0, 0.2249], ["Si", 0.6667, 0.3333, 0.2249], ["Si", 0.8333, 0.6667, 0.2249], ["Si", 0.8333, 0.1667, 0.2249], ["C", 0.1667, 0.6667, 0.2389], ["C", 0.3333, 0.0, 0.2389], ["C", 0.1667, 0.1667, 0.2389], ["C", 0.3333, 0.5, 0.2389], ["C", 0.5, 0.8333, 0.2389], ["C", 0.5, 0.3333, 0.2389], ["C", 0.6667, 0.6667, 0.2389], ["C", 0.8333, 0.0, 0.2389], ["C", 0.6667, 0.1667, 0.2389], ["C", 0.8333, 0.5, 0.2389], ["C", 0.0, 0.8333, 0.2389], ["C", 0.0, 0.3333, 0.2389], ["H", 0.1667, 0.6667, 0.2628], ["H", 0.3333, 0.0, 0.2628], ["H", 0.1667, 0.1667, 0.2628], ["H", 0.3333, 0.5, 0.2628], ["H", 0.5, 0.8333, 0.2628], ["H", 0.5, 0.3333, 0.2628], ["H", 0.6667, 0.6667, 0.2628], ["H", 0.8333, 0.0, 0.2628], ["H", 0.6667, 0.1667, 0.2628], ["H", 0.8333, 0.5, 0.2628], ["H", 0.0, 0.8333, 0.2628], ["H", 0.0, 0.3333, 0.2628], ["Al", 0.7847, 0.8342, 0.7274], ["O", 0.3899, 0.4427, 0.7559], ["O", 0.1639, 0.8202, 0.9642], ["O", 0.185, 0.8543, 0.7519], ["Al", 0.6529, 0.3783, 0.7151], ["O", 0.8723, 0.4973, 0.9165], ["O", 0.1579, 0.2603, 0.851], ["O", 0.8246, 0.1527, 0.9641], ["O", 0.8461, 0.9733, 0.9129], ["O", 0.0309, 0.9314, 0.8066], ["Hf", 0.1699, 0.5037, 0.9314], ["Al", 0.4874, 0.8, 0.7295], ["O", 0.0862, 0.5165, 0.8312], ["O", 0.1136, 0.8185, 0.8609], ["Al", 0.1493, 0.2014, 0.9441], ["O", 0.2323, 0.1387, 0.7725], ["Al", 0.0225, 0.0899, 0.7186], ["O", 0.1532, 0.3341, 0.6463], ["Al", 0.167, 0.996, 0.671], ["O", 0.4711, 0.9954, 0.9634], ["O", 0.5109, 0.0181, 0.65], ["O", 0.5816, 0.7874, 0.8097], ["O", 0.9269, 0.9483, 0.8569], ["Al", 0.2199, 0.291, 0.7678], ["O", 0.705, 0.6981, 0.762], ["Al", 0.7257, 0.3351, 0.9262], ["O", 0.0569, 0.8327, 0.6964], ["O", 0.068, 0.2361, 0.742], ["O", 0.7489, 0.1885, 0.9096], ["O", 0.6708, 0.3332, 0.9627], ["Al", 0.608, 0.6683, 0.6737], ["O", 0.5073, 0.6773, 0.7057], ["Al", 0.9597, 0.5102, 0.8029], ["O", 0.1718, 0.8668, 0.6464], ["Al", 0.1086, 0.9559, 0.7689], ["Al", 0.8964, 0.6801, 0.6854], ["O", 0.1966, 0.3645, 0.9654], ["O", 0.6497, 0.2233, 0.6992], ["O", 0.834, 0.2775, 0.7586], ["Al", 0.1654, 0.712, 0.8381], ["O", 0.2867, 0.8083, 0.8067], ["O", 0.8518, 0.0, 0.7011], ["O", 0.2625, 0.4297, 0.6949], ["Al", 0.2226, 0.7283, 0.7697], ["O", 0.4764, 0.8971, 0.9109], ["O", 0.2973, 0.6386, 0.6508], ["Al", 0.9608, 0.8012, 0.838], ["O", 0.9924, 0.6755, 0.8166], ["O", 0.5605, 0.4902, 0.8065], ["O", 0.8323, 0.16, 0.6495], ["Al", 0.2261, 0.843, 0.7107], ["O", 0.3975, 0.6114, 0.9163], ["Al", 0.8424, 0.0036, 0.6627], ["O", 0.6063, 0.0969, 0.8011], ["O", 0.7783, 0.6928, 0.8533], ["Al", 0.7291, 0.1973, 0.8325], ["O", 0.0095, 0.0197, 0.9617], ["Al", 0.0705, 0.3712, 0.8525], ["Al", 0.5685, 0.0775, 0.8973], ["Al", 0.3738, 0.1656, 0.9257], ["O", 0.9955, 0.4805, 0.6493], ["O", 0.543, 0.2275, 0.9091], ["O", 0.1521, 0.6406, 0.7068], ["O", 0.8967, 0.2168, 0.8432], ["Al", 0.1408, 0.8391, 0.8993], ["O", 0.53, 0.4335, 0.7061], ["Al", 0.8602, 0.1336, 0.9272], ["O", 0.7604, 0.7186, 0.6975], ["O", 0.5053, 0.5133, 0.9633], ["O", 0.702, 0.7088, 0.9139], ["O", 0.323, 0.6816, 0.963], ["Al", 0.7049, 0.8544, 0.7798], ["O", 0.1537, 0.1386, 0.6924], ["Al", 0.9374, 0.2039, 0.7698], ["O", 0.3095, 0.1814, 0.6484], ["Al", 0.8287, 0.3165, 0.6709], ["O", 0.9652, 0.9394, 0.7443], ["O", 0.839, 0.6608, 0.6484], ["O", 0.9937, 0.996, 0.6474], ["Hf", 0.4868, 0.8942, 0.826], ["O", 0.3088, 0.1744, 0.9621], ["O", 0.7841, 0.362, 0.8116], ["Al", 0.5568, 0.6558, 0.9388], ["O", 0.043, 0.2662, 0.9239], ["Al", 0.7759, 0.8367, 0.8828], ["O", 0.5864, 0.0715, 0.857], ["O", 0.6668, 0.8975, 0.7445], ["Al", 0.6866, 0.2637, 0.7778], ["O", 0.09, 0.2857, 0.7953], ["O", 0.8549, 0.6888, 0.9638], ["O", 0.0461, 0.5558, 0.7663], ["Al", 0.3298, 0.8533, 0.9419], ["O", 0.8455, 0.035, 0.7912], ["Al", 0.2754, 0.356, 0.8814], ["O", 0.8434, 0.5202, 0.7097], ["O", 0.431, 0.9002, 0.7102], ["Al", 0.5781, 0.5041, 0.7687], ["Al", 0.857, 0.8404, 0.9388], ["O", 0.6787, 0.8164, 0.9626], ["O", 0.5993, 0.7998, 0.8671], ["Al", 0.9926, 0.4993, 0.7255], ["Al", 0.4127, 0.4935, 0.7174], ["O", 0.1724, 0.6998, 0.9169], ["O", 0.2946, 0.9836, 0.915], ["O", 0.4425, 0.4758, 0.8669], ["O", 0.0232, 0.5195, 0.9629], ["O", 0.1731, 0.4544, 0.8853], ["Al", 0.4388, 0.7467, 0.8887], ["O", 0.6823, 0.8359, 0.6502], ["O", 0.5033, 0.5223, 0.6495], ["O", 0.9856, 0.8045, 0.9179], ["O", 0.3155, 0.0263, 0.6946], ["O", 0.6324, 0.3714, 0.7567], ["Al", 0.2577, 0.2941, 0.6704], ["Al", 0.4898, 0.0566, 0.6868], ["Hf", 0.5784, 0.613, 0.8394], ["O", 0.7038, 0.3402, 0.6483], ["O", 0.3658, 0.7121, 0.7578], ["O", 0.3387, 0.7585, 0.8575], ["Al", 0.1543, 0.5089, 0.6754], ["Al", 0.9763, 0.648, 0.9399], ["O", 0.2702, 0.2431, 0.9113], ["Hf", 0.0067, 0.0975, 0.8252], ["O", 0.9746, 0.3696, 0.6979]]}, "structure_after_r2scan": {"lattice_angstrom": [[9.228, 5.328, 0.0], [-9.228, 5.328, 0.0], [0.0, 0.0, 44.79]], "sites_fractional": [["Si", 0.9987, 0.4984, 0.6122], ["Si", 0.1679, 0.837, 0.6111], ["Si", 0.0003, 0.9964, 0.61], ["Si", 0.1626, 0.3318, 0.6101], ["Si", 0.3241, 0.659, 0.6148], ["Si", 0.3314, 0.1688, 0.6117], ["Si", 0.5002, 0.5021, 0.6126], ["Si", 0.6636, 0.8289, 0.6115], ["Si", 0.4998, 0.0015, 0.6138], ["Si", 0.6729, 0.3339, 0.6131], ["Si", 0.836, 0.6643, 0.612], ["Si", 0.8315, 0.1657, 0.6109], ["C", 0.1648, 0.6664, 0.5986], ["C", 0.3362, 0.0039, 0.598], ["C", 0.1644, 0.1656, 0.5969], ["C", 0.3323, 0.4987, 0.598], ["C", 0.4957, 0.8296, 0.6005], ["C", 0.5026, 0.3348, 0.5999], ["C", 0.6678, 0.6661, 0.5983], ["C", 0.831, 0.9977, 0.5984], ["C", 0.666, 0.1649, 0.5979], ["C", 0.8345, 0.4996, 0.5975], ["C", 0.9988, 0.8314, 0.5969], ["C", 0.9969, 0.3318, 0.5972], ["Si", 0.1662, 0.6663, 0.5562], ["Si", 0.3345, 0.0011, 0.5559], ["Si", 0.1664, 0.1662, 0.5552], ["Si", 0.3334, 0.5002, 0.556], ["Si", 0.4984, 0.832, 0.5568], ["Si", 0.5007, 0.3335, 0.5565], ["Si", 0.6667, 0.6663, 0.5558], ["Si", 0.8326, 0.9995, 0.5555], ["Si", 0.6663, 0.1664, 0.5559], ["Si", 0.8339, 0.5, 0.5557], ["Si", 0.9996, 0.8325, 0.5553], ["Si", 0.999, 0.3332, 0.5553], ["C", 0.1667, 0.5, 0.5417], ["C", 0.3333, 0.8333, 0.5417], ["C", 0.1667, 1.0, 0.5417], ["C", 0.3333, 0.3333, 0.5417], ["C", 0.5, 0.6667, 0.5417], ["C", 0.5, 0.1667, 0.5417], ["C", 0.6667, 0.5, 0.5417], ["C", 0.8333, 0.8333, 0.5417], ["C", 0.6667, 1.0, 0.5417], ["C", 0.8333, 0.3333, 0.5417], ["C", 0.0, 0.6667, 0.5417], ["C", 0.0, 0.1667, 0.5417], ["Si", 0.1667, 0.5, 0.4994], ["Si", 0.3333, 0.8333, 0.4994], ["Si", 0.1667, 1.0, 0.4994], ["Si", 0.3333, 0.3333, 0.4994], ["Si", 0.5, 0.6667, 0.4994], ["Si", 0.5, 0.1667, 0.4994], ["Si", 0.6667, 0.5, 0.4994], ["Si", 0.8333, 0.8333, 0.4994], ["Si", 0.6667, 1.0, 0.4994], ["Si", 0.8333, 0.3333, 0.4994], ["Si", 0.0, 0.6667, 0.4994], ["Si", 0.0, 0.1667, 0.4994], ["C", 0.1667, 0.6667, 0.4853], ["C", 0.3333, 0.0, 0.4853], ["C", 0.1667, 0.1667, 0.4853], ["C", 0.3333, 0.5, 0.4853], ["C", 0.5, 0.8333, 0.4853], ["C", 0.5, 0.3333, 0.4853], ["C", 0.6667, 0.6667, 0.4853], ["C", 0.8333, 0.0, 0.4853], ["C", 0.6667, 0.1667, 0.4853], ["C", 0.8333, 0.5, 0.4853], ["C", 0.0, 0.8333, 0.4853], ["C", 0.0, 0.3333, 0.4853], ["Si", 0.1667, 0.6667, 0.4432], ["Si", 0.3333, 0.0, 0.4432], ["Si", 0.1667, 0.1667, 0.4432], ["Si", 0.3333, 0.5, 0.4432], ["Si", 0.5, 0.8333, 0.4432], ["Si", 0.5, 0.3333, 0.4432], ["Si", 0.6667, 0.6667, 0.4432], ["Si", 0.8333, 0.0, 0.4432], ["Si", 0.6667, 0.1667, 0.4432], ["Si", 0.8333, 0.5, 0.4432], ["Si", 0.0, 0.8333, 0.4432], ["Si", 0.0, 0.3333, 0.4432], ["C", 1.0, 0.5, 0.4293], ["C", 0.1667, 0.8333, 0.4293], ["C", 0.0, 0.0, 0.4293], ["C", 0.1667, 0.3333, 0.4293], ["C", 0.3333, 0.6667, 0.4293], ["C", 0.3333, 0.1667, 0.4293], ["C", 0.5, 0.5, 0.4293], ["C", 0.6667, 0.8333, 0.4293], ["C", 0.5, 1.0, 0.4293], ["C", 0.6667, 0.3333, 0.4293], ["C", 0.8333, 0.6667, 0.4293], ["C", 0.8333, 0.1667, 0.4293], ["Si", 1.0, 0.5, 0.387], ["Si", 0.1667, 0.8333, 0.387], ["Si", 0.0, 0.0, 0.387], ["Si", 0.1667, 0.3333, 0.387], ["Si", 0.3333, 0.6667, 0.387], ["Si", 0.3333, 0.1667, 0.387], ["Si", 0.5, 0.5, 0.387], ["Si", 0.6667, 0.8333, 0.387], ["Si", 0.5, 1.0, 0.387], ["Si", 0.6667, 0.3333, 0.387], ["Si", 0.8333, 0.6667, 0.387], ["Si", 0.8333, 0.1667, 0.387], ["C", 0.1667, 0.6667, 0.3729], ["C", 0.3333, 0.0, 0.3729], ["C", 0.1667, 0.1667, 0.3729], ["C", 0.3333, 0.5, 0.3729], ["C", 0.5, 0.8333, 0.3729], ["C", 0.5, 0.3333, 0.3729], ["C", 0.6667, 0.6667, 0.3729], ["C", 0.8333, 0.0, 0.3729], ["C", 0.6667, 0.1667, 0.3729], ["C", 0.8333, 0.5, 0.3729], ["C", 0.0, 0.8333, 0.3729], ["C", 0.0, 0.3333, 0.3729], ["H", 0.1667, 0.6667, 0.349], ["H", 0.3333, 0.0, 0.349], ["H", 0.1667, 0.1667, 0.349], ["H", 0.3333, 0.5, 0.349], ["H", 0.5, 0.8333, 0.349], ["H", 0.5, 0.3333, 0.349], ["H", 0.6667, 0.6667, 0.349], ["H", 0.8333, 0.0, 0.349], ["H", 0.6667, 0.1667, 0.349], ["H", 0.8333, 0.5, 0.349], ["H", 0.0, 0.8333, 0.349], ["H", 0.0, 0.3333, 0.349], ["Si", 0.0038, 0.5017, 0.0003], ["Si", 0.1656, 0.8318, 0.0004], ["Si", 0.0011, 0.0027, 0.9998], ["Si", 0.1725, 0.3416, 0.002], ["Si", 0.3324, 0.67, 0.0001], ["Si", 0.3311, 0.167, 0.9996], ["Si", 0.5018, 0.5008, 0.9996], ["Si", 0.6682, 0.83, 0.9994], ["Si", 0.4967, 0.0006, 0.9988], ["Si", 0.6674, 0.3318, 0.9986], ["Si", 0.8355, 0.6682, 0.0007], ["Si", 0.8301, 0.1625, 0.9995], ["C", 0.167, 0.6672, 0.0151], ["C", 0.3312, 0.0012, 0.0138], ["C", 0.1668, 0.1697, 0.0137], ["C", 0.3376, 0.506, 0.0145], ["C", 0.5022, 0.8349, 0.0127], ["C", 0.4998, 0.3325, 0.0128], ["C", 0.6682, 0.6655, 0.0143], ["C", 0.8331, 0.9978, 0.0136], ["C", 0.6654, 0.1655, 0.0134], ["C", 0.8349, 0.5002, 0.0131], ["C", 0.0012, 0.8364, 0.0139], ["C", 0.9997, 0.3329, 0.0134], ["Si", 0.1667, 0.6666, 0.0566], ["Si", 0.333, 0.0004, 0.056], ["Si", 0.1664, 0.1667, 0.0563], ["Si", 0.3344, 0.5017, 0.0564], ["Si", 0.5006, 0.8336, 0.0556], ["Si", 0.4999, 0.3328, 0.0556], ["Si", 0.6668, 0.6663, 0.0562], ["Si", 0.8329, 0.999, 0.056], ["Si", 0.6659, 0.166, 0.0557], ["Si", 0.8335, 0.4998, 0.0558], ["Si", 0.0003, 0.8341, 0.0562], ["Si", 0.9995, 0.3332, 0.056], ["C", 0.1667, 0.5, 0.0701], ["C", 0.3333, 0.8333, 0.0701], ["C", 0.1667, 1.0, 0.0701], ["C", 0.3333, 0.3333, 0.0701], ["C", 0.5, 0.6667, 0.0701], ["C", 0.5, 0.1667, 0.0701], ["C", 0.6667, 0.5, 0.0701], ["C", 0.8333, 0.8333, 0.0701], ["C", 0.6667, 1.0, 0.0701], ["C", 0.8333, 0.3333, 0.0701], ["C", 0.0, 0.6667, 0.0701], ["C", 0.0, 0.1667, 0.0701], ["Si", 0.1667, 0.5, 0.1124], ["Si", 0.3333, 0.8333, 0.1124], ["Si", 0.1667, 1.0, 0.1124], ["Si", 0.3333, 0.3333, 0.1124], ["Si", 0.5, 0.6667, 0.1124], ["Si", 0.5, 0.1667, 0.1124], ["Si", 0.6667, 0.5, 0.1124], ["Si", 0.8333, 0.8333, 0.1124], ["Si", 0.6667, 1.0, 0.1124], ["Si", 0.8333, 0.3333, 0.1124], ["Si", 0.0, 0.6667, 0.1124], ["Si", 0.0, 0.1667, 0.1124], ["C", 0.1667, 0.6667, 0.1265], ["C", 0.3333, 0.0, 0.1265], ["C", 0.1667, 0.1667, 0.1265], ["C", 0.3333, 0.5, 0.1265], ["C", 0.5, 0.8333, 0.1265], ["C", 0.5, 0.3333, 0.1265], ["C", 0.6667, 0.6667, 0.1265], ["C", 0.8333, 0.0, 0.1265], ["C", 0.6667, 0.1667, 0.1265], ["C", 0.8333, 0.5, 0.1265], ["C", 0.0, 0.8333, 0.1265], ["C", 0.0, 0.3333, 0.1265], ["Si", 0.1667, 0.6667, 0.1687], ["Si", 0.3333, 0.0, 0.1687], ["Si", 0.1667, 0.1667, 0.1687], ["Si", 0.3333, 0.5, 0.1687], ["Si", 0.5, 0.8333, 0.1687], ["Si", 0.5, 0.3333, 0.1687], ["Si", 0.6667, 0.6667, 0.1687], ["Si", 0.8333, 0.0, 0.1687], ["Si", 0.6667, 0.1667, 0.1687], ["Si", 0.8333, 0.5, 0.1687], ["Si", 0.0, 0.8333, 0.1687], ["Si", 0.0, 0.3333, 0.1687], ["C", 1.0, 0.5, 0.1826], ["C", 0.1667, 0.8333, 0.1826], ["C", 0.0, 0.0, 0.1826], ["C", 0.1667, 0.3333, 0.1826], ["C", 0.3333, 0.6667, 0.1826], ["C", 0.3333, 0.1667, 0.1826], ["C", 0.5, 0.5, 0.1826], ["C", 0.6667, 0.8333, 0.1826], ["C", 0.5, 1.0, 0.1826], ["C", 0.6667, 0.3333, 0.1826], ["C", 0.8333, 0.6667, 0.1826], ["C", 0.8333, 0.1667, 0.1826], ["Si", 1.0, 0.5, 0.2249], ["Si", 0.1667, 0.8333, 0.2249], ["Si", 0.0, 0.0, 0.2249], ["Si", 0.1667, 0.3333, 0.2249], ["Si", 0.3333, 0.6667, 0.2249], ["Si", 0.3333, 0.1667, 0.2249], ["Si", 0.5, 0.5, 0.2249], ["Si", 0.6667, 0.8333, 0.2249], ["Si", 0.5, 1.0, 0.2249], ["Si", 0.6667, 0.3333, 0.2249], ["Si", 0.8333, 0.6667, 0.2249], ["Si", 0.8333, 0.1667, 0.2249], ["C", 0.1667, 0.6667, 0.2389], ["C", 0.3333, 0.0, 0.2389], ["C", 0.1667, 0.1667, 0.2389], ["C", 0.3333, 0.5, 0.2389], ["C", 0.5, 0.8333, 0.2389], ["C", 0.5, 0.3333, 0.2389], ["C", 0.6667, 0.6667, 0.2389], ["C", 0.8333, 0.0, 0.2389], ["C", 0.6667, 0.1667, 0.2389], ["C", 0.8333, 0.5, 0.2389], ["C", 0.0, 0.8333, 0.2389], ["C", 0.0, 0.3333, 0.2389], ["H", 0.1667, 0.6667, 0.2628], ["H", 0.3333, 0.0, 0.2628], ["H", 0.1667, 0.1667, 0.2628], ["H", 0.3333, 0.5, 0.2628], ["H", 0.5, 0.8333, 0.2628], ["H", 0.5, 0.3333, 0.2628], ["H", 0.6667, 0.6667, 0.2628], ["H", 0.8333, 0.0, 0.2628], ["H", 0.6667, 0.1667, 0.2628], ["H", 0.8333, 0.5, 0.2628], ["H", 0.0, 0.8333, 0.2628], ["H", 0.0, 0.3333, 0.2628], ["Al", 0.7824, 0.8202, 0.7276], ["O", 0.3886, 0.4295, 0.7557], ["O", 0.1616, 0.8138, 0.9641], ["O", 0.1841, 0.8413, 0.7516], ["Al", 0.6541, 0.3673, 0.7153], ["O", 0.8687, 0.4871, 0.9167], ["O", 0.1519, 0.2475, 0.8521], ["O", 0.8221, 0.1476, 0.964], ["O", 0.8423, 0.9638, 0.9126], ["O", 0.035, 0.9215, 0.807], ["Hf", 0.1665, 0.4957, 0.932], ["Al", 0.4867, 0.7891, 0.729], ["O", 0.0823, 0.5005, 0.8306], ["O", 0.1102, 0.8028, 0.8607], ["Al", 0.148, 0.194, 0.9444], ["O", 0.2347, 0.1249, 0.7707], ["Al", 0.0205, 0.0745, 0.7187], ["O", 0.1512, 0.3293, 0.6466], ["Al", 0.167, 0.9883, 0.6708], ["O", 0.4679, 0.9891, 0.9631], ["O", 0.51, 0.0122, 0.6497], ["O", 0.5748, 0.7689, 0.8096], ["O", 0.9252, 0.9338, 0.8572], ["Al", 0.2191, 0.2757, 0.7673], ["O", 0.7016, 0.6828, 0.7621], ["Al", 0.7221, 0.3242, 0.9265], ["O", 0.0559, 0.8236, 0.6961], ["O", 0.0646, 0.2198, 0.7421], ["O", 0.7451, 0.1777, 0.9096], ["O", 0.6676, 0.3269, 0.9628], ["Al", 0.6109, 0.6646, 0.6729], ["O", 0.5083, 0.6677, 0.7053], ["Al", 0.9554, 0.4949, 0.8024], ["O", 0.1701, 0.8602, 0.6462], ["Al", 0.1084, 0.9426, 0.7689], ["Al", 0.8951, 0.6715, 0.6849], ["O", 0.194, 0.3584, 0.9652], ["O", 0.6506, 0.2134, 0.6992], ["O", 0.8308, 0.2588, 0.7597], ["Al", 0.1614, 0.6959, 0.8378], ["O", 0.2842, 0.7913, 0.8066], ["O", 0.8509, 0.9871, 0.7011], ["O", 0.2626, 0.4208, 0.695], ["Al", 0.2216, 0.7149, 0.7693], ["O", 0.4709, 0.8853, 0.9108], ["O", 0.2961, 0.6324, 0.6504], ["Al", 0.9581, 0.7866, 0.8378], ["O", 0.9886, 0.6605, 0.8162], ["O", 0.559, 0.4757, 0.8065], ["O", 0.8322, 0.155, 0.6495], ["Al", 0.2257, 0.8334, 0.7101], ["O", 0.3948, 0.6004, 0.9164], ["Al", 0.8425, 0.999, 0.6626], ["O", 0.6028, 0.0806, 0.8016], ["O", 0.7748, 0.6796, 0.8529], ["Al", 0.7232, 0.1838, 0.8331], ["O", 0.0064, 0.0132, 0.9617], ["Al", 0.0635, 0.3568, 0.8531], ["Al", 0.564, 0.0665, 0.8976], ["Al", 0.3706, 0.156, 0.926], ["O", 0.9947, 0.4762, 0.6492], ["O", 0.5399, 0.2174, 0.9094], ["O", 0.1536, 0.6333, 0.7063], ["O", 0.8908, 0.2023, 0.8434], ["Al", 0.1378, 0.8288, 0.8991], ["O", 0.5302, 0.4209, 0.7069], ["Al", 0.8575, 0.1241, 0.9274], ["O", 0.7581, 0.7063, 0.6976], ["O", 0.5038, 0.5074, 0.9636], ["O", 0.6993, 0.6992, 0.914], ["O", 0.3212, 0.6756, 0.9629], ["Al", 0.6997, 0.8377, 0.7799], ["O", 0.1515, 0.1278, 0.6925], ["Al", 0.9346, 0.1852, 0.7702], ["O", 0.3065, 0.1748, 0.6484], ["Al", 0.8294, 0.3109, 0.6704], ["O", 0.9629, 0.9244, 0.7445], ["O", 0.8363, 0.6574, 0.6482], ["O", 0.9934, 0.9925, 0.6473], ["Hf", 0.4836, 0.8787, 0.8264], ["O", 0.3057, 0.1672, 0.9622], ["O", 0.7794, 0.3472, 0.8117], ["Al", 0.5553, 0.6484, 0.939], ["O", 0.0401, 0.256, 0.9239], ["Al", 0.7728, 0.8252, 0.8828], ["O", 0.5808, 0.0591, 0.8575], ["O", 0.6653, 0.8835, 0.7446], ["Al", 0.6832, 0.2468, 0.7782], ["O", 0.0893, 0.2654, 0.7955], ["O", 0.8532, 0.6831, 0.9638], ["O", 0.0439, 0.5434, 0.7657], ["Al", 0.3263, 0.8446, 0.9422], ["O", 0.8417, 0.0165, 0.792], ["Al", 0.271, 0.3478, 0.882], ["O", 0.8436, 0.5114, 0.7095], ["O", 0.4326, 0.8914, 0.7098], ["Al", 0.5757, 0.4882, 0.7686], ["Al", 0.8549, 0.8329, 0.9389], ["O", 0.6773, 0.8102, 0.9624], ["O", 0.5968, 0.7906, 0.8669], ["Al", 0.9951, 0.493, 0.7247], ["Al", 0.4138, 0.4832, 0.7171], ["O", 0.1684, 0.6908, 0.917], ["O", 0.2908, 0.9748, 0.9146], ["O", 0.4355, 0.4662, 0.8663], ["O", 0.0207, 0.5133, 0.963], ["O", 0.1672, 0.445, 0.8856], ["Al", 0.4361, 0.7351, 0.8887], ["O", 0.6827, 0.8327, 0.6501], ["O", 0.5044, 0.519, 0.6493], ["O", 0.9822, 0.7952, 0.9174], ["O", 0.3154, 0.0169, 0.6944], ["O", 0.632, 0.3567, 0.7568], ["Al", 0.2517, 0.2834, 0.6705], ["Al", 0.49, 0.048, 0.6866], ["Hf", 0.5753, 0.5996, 0.8389], ["O", 0.7041, 0.3357, 0.6485], ["O", 0.3647, 0.6999, 0.7571], ["O", 0.3344, 0.7416, 0.8574], ["Al", 0.1542, 0.4992, 0.6744], ["Al", 0.9725, 0.6396, 0.94], ["O", 0.2686, 0.2347, 0.9115], ["Hf", 0.0047, 0.0834, 0.8258], ["O", 0.9755, 0.3626, 0.6974]]}, "definitions": "The barrier for holes is the channel's valence edge less the insulator's, and that for electrons is the insulator's conduction edge less the channel's. By our own rule, the glass's valence edge passes over one filled level for every 20 anions, which in oxides usually puts it 0.2 to 0.7 eV under the highest, and with nitrogen can put it further. Its conduction edge passes over up to as many empty levels that are spread over fewer than ten atoms.", "notes_on_the_results": {"known_limit": "Against 12 measured cases on GaN and SiC, ten of this method's conduction edges were within about 0.8 eV, as often high as low. MgO's was about 3 eV too low, and that of an oxide of Al and Ti 1.5 eV too high. So a change in the barrier for electrons between insulators was no better than predicting none. "}, "run_times": ["r²SCAN and HSE06 on the channel's crystal (8 atoms): 8 s on 16 vCPUs (Intel Xeon).", "melt, quench and vibrations of the glass with PET-MAD, 6 runs (120 atoms): 1,011 to 3,952 s each on 4 vCPUs (AMD EPYC, Intel Xeon).", "r²SCAN relaxation of the glass in the DFT code, 6 runs (120 atoms): 106 to 282 s each on 16 vCPUs (AMD EPYC, Intel Xeon).", "levels of the glass in the DFT code, once with HSE06 and twice with dielectric-dependent PBE0, 6 runs (120 atoms): 231 to 403 s each on 16 vCPUs (AMD EPYC, Intel Xeon).", "melt and quench of the insulator on the channel with PET-MAD, 10 runs (292 atoms): 926 to 2,354 s each on 16 vCPUs (AMD EPYC, Intel Xeon).", "r²SCAN relaxation of the stack in the DFT code, 10 runs (388 atoms): 175 to 316 s each on 16 vCPUs (AMD EPYC, Intel Xeon)."]}